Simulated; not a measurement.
{"formula": "C10H18O6", "space_group": "P2_1/c", "property": "refractive index and optical absorption", "method": {"name": "r²SCAN+rVV10 by independent particles, moved to HSE06's gap, without excitons, local fields, phonons or spin–orbit coupling", "program": "dft", "known_error": "In our tests on three crystals of molecules or rare-gas atoms the refractive index was 6 to 9% too high, partly because their relaxed cells are denser than the measured ones."}, "notes": ["The onsets rest on HSE06's gap, which is too narrow in such crystals, and leave out excitons, which lower a real edge and so take back much of that error, or reverse it. In our two tests, that gap lay 0.3 and 0.4 eV above the measured edge of absorption.", "The remaining notes are on the crystal's structure and ground state.", "In a crystal of molecules, the gap in r²SCAN+rVV10 was typically 35 to 45% narrower than by G₀W₀ in our tests."], "values": {"refractive_index_at_long_wavelengths": 1.61, "electronic_permittivity": 2.59, "refractive_index_at_589_nm": 1.62, "refractive_index_at_589_nm_by_polarisation": {"along b": 1.61, "at 29° from c": 1.62, "at 30° from a": 1.64}, "birefringence_at_long_wavelengths": 0.023, "birefringence_at_589_nm": 0.024, "abbe_number": 78, "onset_of_direct_absorption_at_1_per_μm_eV": 7.59, "onset_above_band_gap_eV": 0.16, "onset_of_direct_absorption_at_10_per_μm_eV": 8.24, "direct_absorption_at_589_nm_per_μm": 0, "efficiency_of_an_ideal_solar_cell_0.5_μm_thick_by_direct_absorption_percent": 0.0}, "structure": {"cell": {"a": 5.713, "b": 10.733, "c": 8.061, "beta": 89.46}, "sites": [["C", "4e", 0.0098, 0.0717, 0.0028], ["C", "4e", 0.0047, 0.6246, 0.6725], ["C", "4e", 0.2353, 0.1102, 0.0887], ["C", "4e", 0.2309, 0.5872, 0.7569], ["C", "4e", 0.2571, 0.0539, 0.2616], ["H", "4e", -0.0066, 0.7261, 0.6664], ["H", "4e", 0.1435, 0.0914, 0.7525], ["H", "4e", 0.1205, 0.0896, 0.3451], ["H", "4e", 0.1995, 0.7064, 0.4151], ["H", "4e", 0.2435, 0.212, 0.0965], ["H", "4e", 0.3605, 0.6092, 0.9836], ["H", "4e", 0.3852, 0.0806, 0.0133], ["H", "4e", 0.3811, 0.627, 0.6891], ["H", "4e", 0.4019, 0.5841, 0.2514], ["O", "4e", 0.1876, 0.6148, 0.4022], ["O", "4e", 0.2241, 0.6376, 0.921], ["O", "4e", 0.4751, 0.0882, 0.334]], "relaxed_in": "r²SCAN+rVV10", "starting_structure": "a measured one from the Crystallography Open Database"}, "ground_state": {"method": "r²SCAN+rVV10", "program": "dft", "energy_above_hull_meV_per_atom": 138, "magnetic_order": "none"}, "notes_on_the_results": {"notes": ["Every transition is moved up by 1.27 eV, which makes the least direct gap 7.45 eV, as in HSE06. That is also its band gap, to within 0.02 eV.", "The transition across r²SCAN+rVV10's least direct gap, at Γ, is weak: its Kane energy 2|p|²/m is 0.19 eV, as a mean over polarisations. The first transition at that point whose mean Kane energy is 1 eV or more lies 1.62 eV higher.", "Some polarisation reaches 1 per μm at 7.53 eV, and at 7.77 eV all of them do, a spread of 0.24 eV. The first polarisation lies nearly perpendicular to the bc plane and the last at 13° from c, 87° apart.", "Up to 14 eV, the mean ε₂, smoothed by 0.1 eV, has a peak of 0.63 at 8.4 eV.", "The remaining notes are on the crystal's structure and ground state.", "Its volume ends 6% smaller than in the measured structure from which it began. The calculation leaves out thermal and zero-point expansion."]}, "run_times": {"this_property": ["HSE06 single point with band energies (68 atoms, 12 k-points, bands at 8 k-points): 39 s on 16 vCPUs (Intel Xeon).", "r²SCAN+rVV10 single point with independent-particle optics (68 atoms, 36 k-points, 18-point k-mesh for the optics, 240 bands, k·p interpolation between the k-points): 88 s on 16 vCPUs (Intel Xeon).", "r²SCAN+rVV10 single point with independent-particle optics (68 atoms, 36 k-points, 1 k-point for the optics, 105 empty bands): 25 s on 16 vCPUs (Intel Xeon).", "Together these used 41 vCPU-minutes."]}}